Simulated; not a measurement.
{"property": "hyperfine couplings of a paramagnetic defect, as ESR and ENDOR would see them", "host": "tetragonal SrTiO₃", "formula": "SrTiO3", "defect": "vanadium (V, which isn't a vacancy) on a site of Ti", "symbol": "V_Ti", "charge": -1, "spin_S": "1", "method": "Every coupling is calculated by DFT, and not measured, in the plane-wave PAW program VASP 6.6.1 (a patched build), with the tensors as in Szász, Hornos, Marsman and Gali (Phys. Rev. B 88, 075202). Each is under its method's name: the screened hybrid HSE06; DD-PBE0, an unscreened hybrid with a share of 1/ε∞ = 0.177 of exact exchange (with ε∞ from r²SCAN in our DFT code); the meta-GGA r²SCAN; or the GGA PBEsol. With less exact exchange a trapped carrier tends to spread further. The cell has 130 sites, on r²SCAN's lattice from our DFT code, with the Γ point alone, a cutoff of 400 eV and the PAW files O, Sr_sv_GW, Ti_sv and V_pv. The starting structure and the spin came from an earlier search over sites, shapes and spins, in r²SCAN and HSE06 in our DFT code. HSE06 relaxed it at that spin, aiming at forces under 0.05 eV/Å. Each method was then made self-consistent at that one structure and spin, from HSE06's orbitals. The contact term includes VASP's perturbative term for the core's polarisation at O, Ti and V, which VASP finds with a GGA's potential in every method. No zero-field splitting is given, since this method can't give one for spins on heavier atoms or on separate anions. The calculation is scalar-relativistic, with no spin–orbit coupling, and so has no g shift and no orbital term. It has no vibrations either. Nuclear spins, moments and abundances are from EasySpin's table, after Stone (IAEA INDC(NDS)-0658 and 0650). For V the quadrupole moment is from Stone's later table (INDC(NDS)-0833).", "lab_check": "For transition-metal guests' own nuclei, the method missed its check against 28 measured couplings: HSE06's median error in a coupling's size was 39%, with 8 within 30%. DD-PBE0's was 39%, r²SCAN's 51% and PBEsol's 48%. Even the 16 d³ and d⁵ ions of V to Fe, which have little orbital moment, were all too small in size in HSE06, by 30 to 57%. The 5 d⁷ and d⁸ ions of Co, Ni and Cu, whose orbital term is left out, were all too large, by 15 to 216%. For nuclei other than transition-metal guests' own, the method passed its check against 73 measured couplings of 45 centres: HSE06's median error in a coupling's size was 7%, with 65 within 30%. DD-PBE0's was 7%, r²SCAN's 10% and PBEsol's 19%. HSE06's median error in 16 measured quadrupole couplings' sizes was 8%, and 58 of 71 centres had the point group of their source's model. Signs weren't checked, and many of the measured values were read from abstracts or from others' tables. Another 8 measured centres have no finished calculation.", "known_error": "In tests in HSE06 on a few centres, the largest coupling of the atom with the most spin changed by up to 7% in a cell twice as large (5 centres, in SiC, AlN, Si₃N₄ and HfO₂), by up to 3% with a higher cutoff and finer grids (9 centres), and by under 1% when relaxed further (10). In the first two of those tests, weaker couplings changed by up to 11% and 6%. All of those were at the Γ point. For five more centres in smaller cells of InGaZnO₄, In₂O₃ and ZnO, three of them at a mean-value point, the higher cutoff and finer grids changed none by over 4%. In narrower gaps the spin reaches further, and the errors are larger: for Se⁺ in Si, in PBEsol, 512 sites on a mesh changed the nearest Si's coupling by about 20%, and a weaker one by over a factor of two. Each PAW file was tested on a few small radicals or free ions, against all-electron X2C in PySCF in the same functional, with the coupling's operator by our own code. Each isotope below has VASP's error in a for the worst test with s-like spin, and for the worst with pure p or d spin, whose a comes from polarisation alone, where there was such a test. Those errors are percentages of the all-electron HSE06 value, and a positive one lies on the side away from zero. With p or d spin, much of r²SCAN's and PBEsol's difference from HSE06 in a is this error in the core's treatment, so b and the atoms' spins compare the functionals more fairly. The field gradients weren't tested in that way. Quadrupole couplings of B, Zn, Ga, Ge and In may be somewhat off. Searching 47 defects again, with three times the random moves, found a state that was over 0.1 eV lower at 5 of their 154 stable charges (3%), all in oxides.", "definitions": "Couplings are for H = S·A·I, with the state's whole spin S, and include the sign of the isotope's magnetic moment. The isotropic part a is the contact term. The axial part b is half of the dipolar principal value of largest size, so an axial tensor has a + 2b along its axis and a − b across it. At g = 2, 28.0 MHz splits a line by 1 mT. Vzz is the electric field gradient's principal value of largest size, and η is |Vxx − Vyy|/|Vzz|. In the methods other than HSE06, b and Vzz are from the principal values whose axes lie nearest to HSE06's. An atom's spin is the net spin, in electrons, of all the space that is nearer to it than to any other atom, so a vacancy's is shared among its neighbours. The parts by angular momentum are those within its PAW sphere, which misses much of a diffuse orbital and can take in some of a neighbour's. Places are in Å from the defect's middle. They and the axes are in the Cartesian frame of the primitive cell below. A small v is a vacancy.", "notes": ["Spin lies in the d shell of V. Except in high-spin d⁵ and octahedral d³, the missing orbital term can change its couplings by up to a factor of three, or even their sign.", "In the search for starts, HSE06's perfect cell of this host gained energy by distorting, so some of the distortion here may be the host's own."], "structure_in_HSE06": {"in_words": "One V lies on a 6-fold site of Ti, with 6 O at 1.96 to 2.03 Å.", "atoms_as_element_x_y_z_spin": ["V 0.00 0.00 0.00 1.74", "O 0.02 -0.07 1.96 0.01", "O -1.31 1.46 0.01 0.01", "O 1.34 -1.47 -0.07 0.01", "O 0.02 0.06 -2.00 0.01", "O -1.49 -1.37 -0.06 0.03", "O 1.51 1.35 0.02 0.02", "Sr -0.02 2.75 -1.93 0.00", "Sr 2.74 -0.01 -1.94 0.00", "Sr 2.73 0.00 1.97 0.00", "Sr -0.03 -2.74 1.97 0.00", "Sr -0.01 2.74 1.97 0.00", "Sr -0.03 -2.76 -1.94 0.00", "Sr -2.78 0.00 -1.93 0.00", "Sr -2.76 0.00 1.96 0.00"]}, "spin_on_all_atoms_by_element": {"HSE06": {"O": 0.11, "Sr": 0.01, "Ti": 0.14, "V": 1.75}, "DD-PBE0": {"O": 0.1, "Sr": 0.01, "Ti": 0.2, "V": 1.69}, "r²SCAN": {"O": 0.08, "Sr": 0.01, "Ti": 0.33, "V": 1.58}, "PBEsol": {"O": 0.1, "Sr": 0.02, "Ti": 0.52, "V": 1.36}}, "isotopes": {"⁵¹V": {"I": "7/2", "γ/2π_MHz/T": 11.213, "Q_barn": -0.052, "natural_abundance_percent": 99.75, "tests_on_radicals": {"with pure d spin": {"all_electron_a_in_HSE06_MHz": -278, "VASP's_error_percent": {"HSE06": 1, "PBEsol": 5}}}}, "¹⁷O": {"I": "5/2", "γ/2π_MHz/T": -5.774, "Q_barn": -0.0256, "natural_abundance_percent": 0.038, "tests_on_radicals": {"with s-like spin": {"all_electron_a_in_HSE06_MHz": -275, "VASP's_error_percent": {"HSE06": 3, "r²SCAN": 15, "PBEsol": 6}}, "with pure p spin": {"all_electron_a_in_HSE06_MHz": -58.8, "VASP's_error_percent": {"HSE06": 5, "r²SCAN": 69, "PBEsol": 19}}, "VASP's_error_in_b_in_HSE06_percent": 2}}, "⁴⁷Ti": {"I": "5/2", "γ/2π_MHz/T": -2.404, "Q_barn": 0.302, "natural_abundance_percent": 7.44, "tests_on_radicals": {"with pure d spin": {"all_electron_a_in_HSE06_MHz": 54.8, "VASP's_error_percent": {"HSE06": 21, "r²SCAN": -7}}, "with s-like spin": {"all_electron_a_in_HSE06_MHz": -40.1, "VASP's_error_percent": {"HSE06": -18, "r²SCAN": 28, "PBEsol": -20}}, "VASP's_error_in_b_in_HSE06_percent": 6}}}, "about_the_shells": "No symmetry was imposed on the runs. The approximate point group has those of the crystal's operations that keep the nearby atoms within 0.07 Å (0.2 Å in a flexible network, if its bonds match), and the main spins and their couplings within 15%, in HSE06 or on a mesh if one was run. Spins and tensors are averaged over it, since the supercell and its k-point often have less symmetry than the defect. Where they split like nuclei by more than that, the group found is too low. A shell is the nuclei of one element that lie about as far from the defect's middle and whose principal values match within about 5% of the largest, by symmetry or by chance. Its values are their mean, and its place, neighbours and axis are those of one of them. Only the defect's own atoms, those with the most spin and the most strongly coupled are given, and none that lies nearly as close to the defect's image in the next cell. The values are for one frozen structure, whose spin can be gathered on fewer atoms than ESR finds. A real centre that hops or tunnels between like distortions shows their average, and one on another of the host's sites may differ.", "approximate_point_group": "C1", "shells": [{"nucleus": "⁵¹V", "count": 1, "role": "the defect's own and the one with the most spin in HSE06", "place_Å": "0.00 0.00 0.00", "neighbours": "6 O at 1.96 to 2.03 Å", "spin_on_each_atom": {"HSE06": 1.745, "DD-PBE0": 1.686, "r²SCAN": 1.585, "PBEsol": 1.359}, "spin_in_its_sphere_in_HSE06": {"s": 0.01, "p": 0.014, "d": 1.723}, "isotropic_a_MHz": {"HSE06": -125, "DD-PBE0": -118, "PBEsol": -86.5}, "core's_part_of_a_in_HSE06_MHz": -225, "axial_b_MHz": {"HSE06": 49.5, "DD-PBE0": 47.6, "r²SCAN": 42.7, "PBEsol": 36.3}, "principal_values_in_HSE06_MHz": [-177, -172, -25.9], "axis_of_b_in_HSE06": "0.77 0.63 0.12", "quadrupole_coupling_eQVzz/h_MHz": {"HSE06": 9.58, "DD-PBE0": 8.97, "r²SCAN": 7.74, "PBEsol": 5.85}, "η_in_HSE06": 0.05}, {"nucleus": "¹⁷O", "count": 1, "place_Å": "0.02 -0.07 1.96", "from_the_nearest_atom_with_the_most_spin_Å": 1.96, "neighbours": "1 Ti at 1.93 Å, 1 V at 1.96 Å and 4 Sr at 2.68 to 2.81 Å", "spin_on_each_atom": {"HSE06": 0.012, "DD-PBE0": 0.011, "r²SCAN": 0.005, "PBEsol": 0.007}, "spin_in_its_sphere_in_HSE06": {"s": -0.001, "p": -0.007}, "isotropic_a_MHz": {"HSE06": 3.43, "DD-PBE0": 3.2, "r²SCAN": 2.23, "PBEsol": 2.8}, "core's_part_of_a_in_HSE06_MHz": -0.41, "axial_b_MHz": {"HSE06": -1.71, "DD-PBE0": -1.66, "r²SCAN": -1.6, "PBEsol": -1.6}, "principal_values_in_HSE06_MHz": [6.0, 4.3, 0.0], "axis_of_b_in_HSE06": "0.80 0.60 0.02", "quadrupole_coupling_eQVzz/h_MHz": {"HSE06": -1.4, "DD-PBE0": -1.34, "r²SCAN": -1.35, "PBEsol": -1.19}, "η_in_HSE06": 0.65}, {"nucleus": "¹⁷O", "count": 1, "place_Å": "-1.31 1.46 0.01", "from_the_nearest_atom_with_the_most_spin_Å": 1.97, "neighbours": "1 Ti at 1.92 Å, 1 V at 1.97 Å and 3 Sr at 2.66 to 2.84 Å", "spin_on_each_atom": {"HSE06": 0.009, "DD-PBE0": 0.007, "r²SCAN": 0.001, "PBEsol": 0.003}, "spin_in_its_sphere_in_HSE06": {"s": -0.001, "p": -0.01}, "isotropic_a_MHz": {"HSE06": 3.55, "DD-PBE0": 3.35, "r²SCAN": 2.62, "PBEsol": 2.96}, "core's_part_of_a_in_HSE06_MHz": -0.64, "axial_b_MHz": {"HSE06": -1.46, "DD-PBE0": -1.35, "r²SCAN": -1.26, "PBEsol": -1.22}, "principal_values_in_HSE06_MHz": [5.94, 4.08, 0.63], "axis_of_b_in_HSE06": "0.79 0.58 0.19", "quadrupole_coupling_eQVzz/h_MHz": {"HSE06": -1.34, "DD-PBE0": -1.28, "r²SCAN": -1.28, "PBEsol": -1.13}, "η_in_HSE06": 0.65}, {"nucleus": "¹⁷O", "count": 2, "place_Å": "1.34 -1.46 -0.07", "from_the_nearest_atom_with_the_most_spin_Å": 1.99, "neighbours": "1 Ti at 1.88 Å, 1 V at 1.99 Å and 3 Sr at 2.66 to 2.76 Å", "spin_on_each_atom": {"HSE06": 0.008, "DD-PBE0": 0.007, "r²SCAN": 0.002, "PBEsol": 0.003}, "spin_in_its_sphere_in_HSE06": {"s": -0.001, "p": -0.01}, "isotropic_a_MHz": {"HSE06": 3.52, "DD-PBE0": 3.31, "r²SCAN": 2.58, "PBEsol": 2.93}, "core's_part_of_a_in_HSE06_MHz": -0.69, "axial_b_MHz": {"HSE06": -1.0, "DD-PBE0": -0.89, "r²SCAN": -0.79, "PBEsol": -0.74}, "principal_values_in_HSE06_MHz": [5.29, 3.76, 1.51], "axis_of_b_in_HSE06": "0.71 0.68 0.19", "quadrupole_coupling_eQVzz/h_MHz": {"HSE06": -1.14, "DD-PBE0": -1.09, "r²SCAN": -1.1, "PBEsol": -0.98}, "η_in_HSE06": 0.47}, {"nucleus": "¹⁷O", "count": 1, "place_Å": "-1.49 -1.37 -0.06", "from_the_nearest_atom_with_the_most_spin_Å": 2.02, "neighbours": "1 Ti at 1.85 Å, 1 V at 2.02 Å and 3 Sr at 2.64 to 2.76 Å", "spin_on_each_atom": {"HSE06": 0.028, "DD-PBE0": 0.026, "r²SCAN": 0.026, "PBEsol": 0.023}, "spin_in_its_sphere_in_HSE06": {"s": -0.001}, "isotropic_a_MHz": {"HSE06": 3.95, "DD-PBE0": 3.87, "r²SCAN": 1.39, "PBEsol": 3.81}, "core's_part_of_a_in_HSE06_MHz": 0.17, "axial_b_MHz": {"HSE06": 0.53, "DD-PBE0": 0.47, "r²SCAN": 0.26, "PBEsol": 0.54}, "principal_values_in_HSE06_MHz": [5.0, 3.52, 3.33], "axis_of_b_in_HSE06": "0.66 0.73 0.21", "quadrupole_coupling_eQVzz/h_MHz": {"HSE06": -1.05, "DD-PBE0": -1.01, "r²SCAN": -1.03, "PBEsol": -1.04}, "η_in_HSE06": 0.12}, {"nucleus": "¹⁷O", "count": 1, "place_Å": "1.51 1.35 0.02", "from_the_nearest_atom_with_the_most_spin_Å": 2.03, "neighbours": "1 Ti at 1.84 Å, 1 V at 2.03 Å and 2 Sr at 2.67 to 2.69 Å", "spin_on_each_atom": {"HSE06": 0.025, "DD-PBE0": 0.023, "r²SCAN": 0.022, "PBEsol": 0.019}, "spin_in_its_sphere_in_HSE06": {"s": -0.001, "p": -0.003}, "isotropic_a_MHz": {"HSE06": 4.11, "DD-PBE0": 4.03, "r²SCAN": 1.77, "PBEsol": 3.96}, "core's_part_of_a_in_HSE06_MHz": -0.07, "axial_b_MHz": {"HSE06": 0.36, "DD-PBE0": 0.3, "r²SCAN": 0.22, "PBEsol": 0.33}, "principal_values_in_HSE06_MHz": [4.83, 3.88, 3.63], "axis_of_b_in_HSE06": "0.75 0.56 -0.35", "quadrupole_coupling_eQVzz/h_MHz": {"HSE06": -0.92, "DD-PBE0": -0.89, "r²SCAN": -0.9, "PBEsol": -0.91}, "η_in_HSE06": 0.04}, {"nucleus": "⁴⁷Ti", "count": 1, "place_Å": "2.73 2.73 0.04", "from_the_nearest_atom_with_the_most_spin_Å": 3.85, "neighbours": "6 O at 1.84 to 2.04 Å", "spin_on_each_atom": {"HSE06": 0.025, "DD-PBE0": 0.035, "r²SCAN": 0.052, "PBEsol": 0.071}, "spin_in_its_sphere_in_HSE06": {"d": 0.025}, "isotropic_a_MHz": {"HSE06": 1.22, "DD-PBE0": 1.41, "r²SCAN": 0.89, "PBEsol": 2.12}, "core's_part_of_a_in_HSE06_MHz": 0.74, "axial_b_MHz": {"HSE06": -0.11, "DD-PBE0": -0.15, "r²SCAN": -0.24, "PBEsol": -0.29}, "principal_values_in_HSE06_MHz": [1.36, 1.31, 0.99], "axis_of_b_in_HSE06": "0.76 0.65 -0.03", "quadrupole_coupling_eQVzz/h_MHz": {"HSE06": -11.4, "DD-PBE0": -11.2, "r²SCAN": -10.8, "PBEsol": -10.0}, "η_in_HSE06": 0.26}, {"nucleus": "⁴⁷Ti", "count": 1, "place_Å": "-2.76 -2.71 0.03", "from_the_nearest_atom_with_the_most_spin_Å": 3.87, "neighbours": "6 O at 1.85 to 2.04 Å", "spin_on_each_atom": {"HSE06": 0.025, "DD-PBE0": 0.035, "r²SCAN": 0.051, "PBEsol": 0.071}, "spin_in_its_sphere_in_HSE06": {"d": 0.025}, "isotropic_a_MHz": {"HSE06": 1.21, "DD-PBE0": 1.4, "r²SCAN": 0.85, "PBEsol": 2.11}, "core's_part_of_a_in_HSE06_MHz": 0.71, "axial_b_MHz": {"HSE06": -0.11, "DD-PBE0": -0.15, "r²SCAN": -0.24, "PBEsol": -0.3}, "principal_values_in_HSE06_MHz": [1.33, 1.3, 0.98], "axis_of_b_in_HSE06": "0.74 0.67 0.07", "quadrupole_coupling_eQVzz/h_MHz": {"HSE06": -17.8, "DD-PBE0": -17.5, "r²SCAN": -17.3, "PBEsol": -15.7}, "η_in_HSE06": 0.22}], "agreement_between_methods": {"about": "Each is against HSE06. The overlap is 1 − Σ|s − s′|/Σ(|s| + |s′|) over all atoms, and is 1 where their spins are the same. The counts and the mean are over the shells above that have a principal value of 5 MHz or more in HSE06, and the mean is of the changes' sizes, in the principal value whose axis lies nearest to that of HSE06's largest.", "DD-PBE0": {"overlap_of_the_atoms'_spins": 0.97, "shells_with_the_same_sign_of_a": "4 of 4", "same_strongest_shell": true, "mean_change_in_the_largest_principal_value_percent": 5}, "r²SCAN": {"overlap_of_the_atoms'_spins": 0.9, "shells_with_the_same_sign_of_a": "4 of 4", "same_strongest_shell": true, "mean_change_in_the_largest_principal_value_percent": 21}, "PBEsol": {"overlap_of_the_atoms'_spins": 0.79, "shells_with_the_same_sign_of_a": "4 of 4", "same_strongest_shell": true, "mean_change_in_the_largest_principal_value_percent": 18}}, "host_crystal": {"space_group": "I4/mcm", "primitive_cell_Å": ["-5.5178 0.0000 0.0000", "0.0000 -5.5178 0.0000", "2.7589 2.7589 3.9129"], "supercell_matrix": [[-2, 1, 0], [-1, -1, 1], [2, 1, 3]], "nearest_image_Å": 12.3}, "run_times": ["a rough start in PBEsol or PBEsol+U, an HSE06 relaxation, and the couplings in HSE06 and then in the three other methods, in VASP (130 atoms): 10,229 s on 16 vCPUs (AMD EPYC)."]}